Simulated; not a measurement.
{"film": "amorphous InGaZnO₄", "defect": "none", "method": "Plane-wave PAW DFT in VASP 6.6.1, with the potentials In_d, Ga_d_GW, Zn, O and H, at 450 eV, in a periodic amorphous cell of about 72 metal atoms, made self-consistent at the one k-point (¼, ¼, ¼). Each run begins with a rough one in PBEsol, which in a charged cell gives a BRMIX warning, as it starts from neutral atoms. Every run is a single point at a structure that r²SCAN relaxed in our DFT code, in a cell that a learned potential had quenched. The O K edge is the absorption of X-rays by one O's 1s electron, in the dipole approximation, as the mean of three polarisations. The cell is made self-consistent, without spin, with a whole 1s electron or half of one taken from that O and from the cell, in the meta-GGA r²SCAN or LAK. With that density held, the empty levels are found at four special k-points. A line's energy is its level, plus the cost in total energy of the whole hole in the same functional, plus one constant for each method, which puts crystalline ZnO's highest peak at 537.6 eV, the median of seven published spectra, which span 1.1 eV. Lines are Gaussians, 1 eV wide at half height, and there are no vibrations or excitations of a second electron. Everything is for 528 to 548 eV. The edge is where the cross-section first reaches 0.25 Mb, the mean energy is weighted by it, and a peak is a maximum that stands out by 3% of the highest. An initial-state shift is the depth of r²SCAN's 1s level with no hole, less the mean in the perfect cell. The O were drawn at random. In, Ga and Zn count as bonded to O within 2.65, 2.35 and 2.5 Å, and to H within 2.45, 2.2 and 2.25, and H to O within 1.3.", "film's_making": "The film is modelled by 8 cubic, periodic and stoichiometric cells of 168 atoms, with no surface and no hydrogen of their own. A learned potential cooled each from a melt, at 10 K/ps from 1,900 to 700 K, at no pressure. r²SCAN relaxed the cells to zero pressure, though a cube keeps a shear stress of about 1 GPa, and aged them: it put a vacancy (neutral, and +2) or a proton at each O, or a hydride beside each metal atom, relaxed, undid that and relaxed again, and kept any form that was over 0.04 eV lower with no O–O or metal–metal bond. A wider search can still find lower ones. A sputtered or ALD film isn't made so, and its structure may differ.", "known_errors": "At three sites in r²SCAN with a whole hole, a 3×3×3 mesh in place of the four k-points changed the cross-section by 1% on average, and moved the edge and peaks by at most 0.1 eV, though a faint peak can come or go. No larger cell was tried, and no second code has repeated a spectrum.", "lab_check": "Six measured peaks of crystalline β-Ga₂O₃, In₂O₃ and Mg(OH)₂ were compared with our nearest ones. On the scale that we had fixed beforehand, from the highest peaks of ZnO and MgO, r²SCAN's with a whole hole were 1.0 eV off on average, or 30% of the peaks' spacing, which misses our bar of 15%. That matched different peaks of MgO, so after seeing the spectra we set the scale here on ZnO alone. On it the miss is 0.5 eV (15%) with a whole hole in either functional, which is no fresh test. Half a hole does as well on the oxides, but gives no separate first peak in the hydroxide. The heights weren't checked, and we found no measured spectrum of a film like these or of a defect.", "series": "O K edges: perfect cells of amorphous InGaZnO₄", "cell": {"name": "cell 8", "atoms": "In24 Ga24 Zn24 O96", "side_Å": 12.92, "film's_density_g/cm³": 5.84}, "atoms": [{"O": "atom 163", "neighbours_(and_how_many_O_each_metal_has)": "Ga at 1.84 Å (4 O), Ga at 1.85 Å (4 O), In at 2.21 Å (6 O)", "initial-state_shift_in_r²SCAN_eV": 0.3, "cross-section_in_Mb_at_every_0.5_eV_from_528_eV": {"r²SCAN, whole hole": "0.00 0.00 0.00 0.00 0.00 0.00 0.00 0.02 0.09 0.23 0.51 0.87 1.02 1.11 1.19 1.10 0.96 0.79 0.73 0.75 0.70 0.69 0.69 0.64 0.57 0.50 0.45 0.46 0.46 0.42 0.35 0.30 0.27 0.28 0.31 0.33 0.31 0.26 0.23 0.26 0.30"}, "peaks_in_eV_(and_Mb)": {"r²SCAN, whole hole": "534.9 (1.19), 545.6 (0.33)", "r²SCAN, half a hole": "535.4 (1.20), 537.1 (1.03), 545.2 (0.41)", "LAK, whole hole": "535.0 (1.18), 545.5 (0.32)"}, "edge_eV": {"r²SCAN, whole hole": 532.55, "r²SCAN, half a hole": 532.58, "LAK, whole hole": 532.51}, "mean_energy_eV": {"r²SCAN, whole hole": 538.36, "r²SCAN, half a hole": 538.78, "LAK, whole hole": 538.29}}, {"O": "atom 133", "neighbours_(and_how_many_O_each_metal_has)": "Ga at 1.87 Å (4 O), Zn at 1.92 Å (3 O), Zn at 2.08 Å (4 O), Zn at 2.19 Å (5 O)", "initial-state_shift_in_r²SCAN_eV": 0.47, "cross-section_in_Mb_at_every_0.5_eV_from_528_eV": {"r²SCAN, whole hole": "0.00 0.00 0.00 0.00 0.00 0.00 0.03 0.11 0.21 0.36 0.63 0.97 1.16 1.18 1.09 0.95 0.86 0.82 0.69 0.59 0.54 0.48 0.46 0.48 0.50 0.49 0.47 0.52 0.62 0.57 0.46 0.45 0.44 0.41 0.41 0.42 0.43 0.41 0.37 0.32 0.29"}, "peaks_in_eV_(and_Mb)": {"r²SCAN, whole hole": "534.3 (1.19), 542.1 (0.62)", "r²SCAN, half a hole": "534.1 (1.08), 535.9 (1.20), 541.8 (0.75), 545.8 (0.53)", "LAK, whole hole": "534.1 (1.15), 542.1 (0.60)"}, "edge_eV": {"r²SCAN, whole hole": 532.17, "r²SCAN, half a hole": 532.09, "LAK, whole hole": 532.1}, "mean_energy_eV": {"r²SCAN, whole hole": 538.68, "r²SCAN, half a hole": 538.94, "LAK, whole hole": 538.62}}, {"O": "atom 105", "neighbours_(and_how_many_O_each_metal_has)": "Ga at 1.92 Å (5 O), Zn at 1.97 Å (4 O), Zn at 2.06 Å (5 O), In at 2.18 Å (5 O)", "initial-state_shift_in_r²SCAN_eV": 0.16, "cross-section_in_Mb_at_every_0.5_eV_from_528_eV": {"r²SCAN, whole hole": "0.00 0.00 0.00 0.00 0.00 0.00 0.01 0.05 0.13 0.28 0.53 0.81 1.07 1.22 1.15 1.09 1.01 0.83 0.66 0.54 0.50 0.54 0.56 0.55 0.53 0.52 0.51 0.53 0.59 0.59 0.52 0.47 0.42 0.38 0.40 0.41 0.41 0.39 0.37 0.34 0.32"}, "peaks_in_eV_(and_Mb)": {"r²SCAN, whole hole": "534.5 (1.22), 538.9 (0.56), 542.3 (0.60)", "r²SCAN, half a hole": "535.4 (1.32), 541.9 (0.74), 545.7 (0.52)", "LAK, whole hole": "534.4 (1.21), 538.8 (0.55), 542.3 (0.58), 545.9 (0.41)"}, "edge_eV": {"r²SCAN, whole hole": 532.42, "r²SCAN, half a hole": 532.39, "LAK, whole hole": 532.37}, "mean_energy_eV": {"r²SCAN, whole hole": 538.81, "r²SCAN, half a hole": 539.11, "LAK, whole hole": 538.77}}, {"O": "atom 118", "neighbours_(and_how_many_O_each_metal_has)": "Ga at 1.90 Å (5 O), Ga at 1.91 Å (5 O), In at 2.16 Å (6 O), In at 2.26 Å (6 O)", "initial-state_shift_in_r²SCAN_eV": -0.02, "cross-section_in_Mb_at_every_0.5_eV_from_528_eV": {"r²SCAN, whole hole": "0.00 0.00 0.00 0.00 0.00 0.00 0.01 0.04 0.12 0.27 0.46 0.71 1.03 1.08 0.78 0.57 0.56 0.56 0.53 0.57 0.65 0.73 0.79 0.79 0.85 0.98 0.98 0.88 0.77 0.68 0.62 0.53 0.45 0.40 0.35 0.31 0.27 0.24 0.23 0.23 0.24"}, "peaks_in_eV_(and_Mb)": {"r²SCAN, whole hole": "534.3 (1.12), 540.7 (1.01)", "r²SCAN, half a hole": "534.4 (1.11), 540.9 (1.17)", "LAK, whole hole": "534.2 (1.06), 540.7 (0.94)"}, "edge_eV": {"r²SCAN, whole hole": 532.44, "r²SCAN, half a hole": 532.32, "LAK, whole hole": 532.43}, "mean_energy_eV": {"r²SCAN, whole hole": 539.15, "r²SCAN, half a hole": 539.53, "LAK, whole hole": 539.18}}, {"O": "atom 120", "neighbours_(and_how_many_O_each_metal_has)": "Ga at 1.81 Å (4 O), In at 2.06 Å (6 O), In at 2.10 Å (5 O)", "initial-state_shift_in_r²SCAN_eV": -0.35, "cross-section_in_Mb_at_every_0.5_eV_from_528_eV": {"r²SCAN, whole hole": "0.00 0.00 0.00 0.00 0.00 0.01 0.04 0.10 0.27 0.57 0.78 0.78 0.69 0.66 0.64 0.74 0.84 0.85 0.72 0.67 0.72 0.77 0.76 0.68 0.64 0.62 0.57 0.55 0.50 0.42 0.38 0.39 0.38 0.35 0.32 0.30 0.31 0.34 0.37 0.39 0.39"}, "peaks_in_eV_(and_Mb)": {"r²SCAN, whole hole": "533.2 (0.80), 536.3 (0.86), 538.7 (0.77)", "r²SCAN, half a hole": "533.1 (0.75), 536.0 (0.97), 538.7 (0.95)", "LAK, whole hole": "533.2 (0.75), 536.1 (0.84), 538.7 (0.75)"}, "edge_eV": {"r²SCAN, whole hole": 531.96, "r²SCAN, half a hole": 531.86, "LAK, whole hole": 531.92}, "mean_energy_eV": {"r²SCAN, whole hole": 538.78, "r²SCAN, half a hole": 539.08, "LAK, whole hole": 538.76}}, {"O": "atom 155", "neighbours_(and_how_many_O_each_metal_has)": "In at 2.06 Å (4 O), Zn at 2.16 Å (5 O), In at 2.21 Å (6 O), In at 2.24 Å (6 O)", "initial-state_shift_in_r²SCAN_eV": -0.17, "cross-section_in_Mb_at_every_0.5_eV_from_528_eV": {"r²SCAN, whole hole": "0.00 0.00 0.00 0.00 0.01 0.05 0.14 0.33 0.61 0.81 0.90 0.90 0.80 0.68 0.62 0.61 0.58 0.55 0.63 0.77 0.82 0.75 0.67 0.60 0.59 0.57 0.52 0.45 0.39 0.37 0.37 0.37 0.37 0.37 0.37 0.37 0.37 0.34 0.30 0.29 0.29"}, "peaks_in_eV_(and_Mb)": {"r²SCAN, whole hole": "533.3 (0.91), 537.9 (0.82)", "r²SCAN, half a hole": "533.1 (1.01), 537.7 (0.99)", "LAK, whole hole": "533.4 (0.88), 537.8 (0.79)"}, "edge_eV": {"r²SCAN, whole hole": 531.32, "r²SCAN, half a hole": 531.23, "LAK, whole hole": 531.26}, "mean_energy_eV": {"r²SCAN, whole hole": 538.3, "r²SCAN, half a hole": 538.41, "LAK, whole hole": 538.29}}, {"O": "atom 86", "neighbours_(and_how_many_O_each_metal_has)": "Ga at 1.85 Å (4 O), Zn at 1.94 Å (4 O), Ga at 1.95 Å (5 O)", "initial-state_shift_in_r²SCAN_eV": -0.59, "cross-section_in_Mb_at_every_0.5_eV_from_528_eV": {"r²SCAN, whole hole": "0.00 0.00 0.00 0.00 0.00 0.01 0.03 0.07 0.16 0.30 0.48 0.55 0.58 0.64 0.67 0.75 1.00 1.22 1.20 1.08 1.03 0.98 0.88 0.75 0.62 0.54 0.49 0.47 0.46 0.43 0.38 0.35 0.37 0.36 0.32 0.31 0.32 0.32 0.32 0.31 0.30"}, "peaks_in_eV_(and_Mb)": {"r²SCAN, whole hole": "536.7 (1.23)", "r²SCAN, half a hole": "537.5 (1.31), 539.2 (1.17)", "LAK, whole hole": "536.5 (1.14)"}, "edge_eV": {"r²SCAN, whole hole": 532.34, "r²SCAN, half a hole": 532.25, "LAK, whole hole": 532.32}, "mean_energy_eV": {"r²SCAN, whole hole": 538.81, "r²SCAN, half a hole": 539.28, "LAK, whole hole": 538.81}}, {"O": "atom 132", "neighbours_(and_how_many_O_each_metal_has)": "Ga at 1.88 Å (4 O), Ga at 1.95 Å (5 O), Zn at 2.03 Å (4 O), In at 2.14 Å (5 O)", "initial-state_shift_in_r²SCAN_eV": 0.99, "cross-section_in_Mb_at_every_0.5_eV_from_528_eV": {"r²SCAN, whole hole": "0.00 0.00 0.00 0.00 0.00 0.00 0.00 0.00 0.02 0.07 0.21 0.42 0.66 0.90 1.11 1.30 1.30 1.12 1.04 1.03 1.00 0.96 0.80 0.61 0.48 0.42 0.43 0.46 0.47 0.42 0.39 0.39 0.38 0.37 0.34 0.30 0.29 0.30 0.32 0.34 0.36"}, "peaks_in_eV_(and_Mb)": {"r²SCAN, whole hole": "535.7 (1.33), 541.8 (0.47)", "r²SCAN, half a hole": "538.3 (1.38)", "LAK, whole hole": "535.7 (1.29), 541.9 (0.46)"}, "edge_eV": {"r²SCAN, whole hole": 533.11, "r²SCAN, half a hole": 533.04, "LAK, whole hole": 533.06}, "mean_energy_eV": {"r²SCAN, whole hole": 538.83, "r²SCAN, half a hole": 539.25, "LAK, whole hole": 538.82}}], "mean_spectrum_of_those_atoms": {"cross-section_in_Mb_at_every_0.5_eV_from_528_eV": {"r²SCAN, whole hole": "0.00 0.00 0.00 0.00 0.00 0.01 0.03 0.09 0.20 0.36 0.56 0.75 0.88 0.93 0.90 0.89 0.89 0.84 0.77 0.75 0.75 0.74 0.70 0.64 0.60 0.58 0.55 0.54 0.53 0.49 0.44 0.40 0.38 0.37 0.35 0.35 0.34 0.32 0.31 0.31 0.31", "r²SCAN, half a hole": "0.00 0.00 0.00 0.00 0.01 0.02 0.06 0.12 0.23 0.37 0.53 0.66 0.77 0.83 0.88 0.96 0.98 0.93 0.93 0.93 0.92 0.91 0.86 0.80 0.77 0.74 0.72 0.71 0.67 0.61 0.56 0.52 0.48 0.45 0.43 0.43 0.40 0.38 0.37 0.35 0.36", "LAK, whole hole": "0.00 0.00 0.00 0.00 0.00 0.01 0.04 0.10 0.21 0.37 0.57 0.75 0.86 0.91 0.89 0.88 0.87 0.80 0.73 0.71 0.71 0.71 0.67 0.61 0.57 0.56 0.53 0.52 0.52 0.47 0.43 0.40 0.38 0.36 0.35 0.34 0.33 0.32 0.31 0.30 0.30"}, "peaks_in_eV_(and_Mb)": {"r²SCAN, whole hole": "534.5 (0.93)", "r²SCAN, half a hole": "535.8 (0.98)", "LAK, whole hole": "534.5 (0.91)"}, "edge_eV": {"r²SCAN, whole hole": 532.17, "r²SCAN, half a hole": 532.07, "LAK, whole hole": 532.15}, "mean_energy_eV": {"r²SCAN, whole hole": 538.72, "r²SCAN, half a hole": 539.05, "LAK, whole hole": 538.7}}, "run_times": ["r²SCAN ground state, with core levels and field gradients, in VASP (168 atoms): 492 s on 16 vCPUs (AMD EPYC).", "r²SCAN single point with a core hole, and its absorption at that density, in VASP, 8 runs (168 atoms): 1,415 to 4,243 s each on 16 vCPUs (AMD EPYC, Intel Xeon).", "r²SCAN single point with half a core hole, and its absorption at that density, in VASP, 8 runs (168 atoms): 1,668 to 4,656 s each on 16 vCPUs (AMD EPYC, Intel Xeon).", "LAK single point with a core hole, and its absorption at that density, in VASP, 8 runs (168 atoms): 1,932 to 5,978 s each on 16 vCPUs (AMD EPYC, Intel Xeon).", "LAK ground state, with core levels and field gradients, in VASP (168 atoms): 1,145 s on 16 vCPUs (AMD EPYC)."]}